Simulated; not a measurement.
{"formula": "NaSr2PuO6", "space_group": "P2_1/c", "property": "phonon spectrum", "method": {"name": "harmonic phonons by finite displacements in r²SCAN", "program": "The DFT code for the forces and phonopy 4.13 for the interpolation, with our own scripts for the force constants and sums", "known_error": "In our tests of r²SCAN on magnetic insulators, mostly with a U, the highest optical frequency at Γ, without any longitudinal shift, was typically 1% from the measured one and at worst 35% (17 crystals), and the entropy, which lacks the spins' part, up to 22% too low (4)."}, "notes": ["The force constants are from frozen waves at 8 distinct wavevectors, on a superlattice that is at least 11 Å across.", "The LO–TO splitting is from Born charges and ε∞ found by perturbation theory with PBEsol+U, on the crystal as relaxed in PBEsol+U, with a U of 4 eV on Pu, so the longitudinal modes and the highest frequency are less sure than the rest.", "The sums over the modes are given whether or not the crystal survives to each temperature, and leave out anharmonicity, thermal expansion and the spins' part.", "An instability between the calculated wavevectors could be missed, as could a weak one to a uniform strain.", "The Debye temperature is that of a Debye spectrum with the same mean frequency, and can lie far from the usual one, which rests on the sound waves.", "The dispersion's lines are in the reciprocal axes of the conventional cell, and run from Γ up to the wave that doubles the primitive cell. A point with * is interpolated, which is least sure for the lowest branches, and can make a real mode imaginary. At ζ = 0 the longitudinal modes have their shift for that direction.", "Wavevectors q are in the reciprocal axes of the conventional cell.", "The vibrations are calculated without spin–orbit coupling, which can shift them with such heavy atoms.", "We haven't tested the vibrations of any compound of Np, Pu, Am or Cm against measurement.", "The remaining notes are on the crystal's structure and ground state.", "A partly filled 5f shell has several states in r²SCAN, and a calculation can end in one that is up to 0.1 eV per atom above the lowest, with another gap and another ranking of the magnetic orders.", "r²SCAN puts the filled 5f levels of plutonium too high and the empty ones too low, so the real gap may be much wider than r²SCAN's, as it was by 1.5 to 2 eV in our tests of three dioxides.", "With spin–orbit coupling a gap in r²SCAN is usually too narrow, so it needn't be nearer the real one than the gap without.", "r²SCAN can choose the wrong magnetic order, or give one to a crystal that really has none."], "caution": "The crystal's structure or ground state is in some doubt; see the notes after the results.", "structure": {"cell": {"a": 5.857, "b": 6.051, "c": 10.084, "beta": 124.8}, "sites": [["Na", "2a", 0, 0, 0], ["Sr", "4e", 0.2324, 0.0535, 0.7463], ["Pu", "2d", 0.5, 0, 0.5], ["O", "4e", 0.1791, 0.1816, 0.4561], ["O", "4e", 0.2629, 0.7283, 0.4402], ["O", "4e", 0.3713, 0.0409, 0.2714]], "relaxed_in": "r²SCAN", "starting_structure": "a calculated one from the Alexandria database"}, "values": {"has_imaginary_modes": false, "highest_frequency_cm-1": 705, "optical_frequencies_at_gamma_cm-1": [63, 82, 97, 97, 104, 104, 116, 116, 121, 129, 132, 142, 144, 152, 153, 157, 176, 191, 193, 195, 202, 217, 221, 227, 232, 235, 239, 262, 279, 283, 286, 309, 311, 331, 334, 340, 343, 360, 360, 368, 369, 375, 377, 379, 394, 419, 436, 455, 542, 564, 566, 581, 593, 594, 629, 702, 705], "frequencies_at_zone_boundary_cm-1": {"q = (0, 0, 1/2)": [47, 47, 53, 53, 71, 71, 101, 101, 107, 107, 119, 119, 133, 133, 149, 149, 155, 155, 171, 171, 191, 191, 200, 200, 219, 219, 226, 226, 247, 247, 271, 271, 289, 289, 308, 308, 331, 331, 353, 353, 363, 363, 368, 368, 376, 376, 386, 386, 437, 437, 480, 480, 570, 570, 588, 588, 662, 662, 704, 704], "q = (0, 1/2, 0)": [52, 52, 68, 68, 88, 88, 94, 94, 106, 106, 108, 108, 119, 119, 144, 144, 150, 150, 162, 162, 199, 199, 204, 204, 218, 218, 232, 232, 240, 240, 268, 268, 298, 298, 308, 308, 337, 337, 340, 340, 360, 360, 364, 364, 383, 383, 396, 396, 459, 459, 472, 472, 566, 566, 602, 602, 649, 649, 704, 704], "q = (0, 1/2, 1/2)": [56, 56, 64, 64, 68, 68, 95, 95, 104, 104, 118, 118, 131, 131, 142, 142, 154, 154, 159, 159, 193, 193, 204, 204, 218, 218, 231, 231, 247, 247, 267, 267, 299, 299, 306, 306, 338, 338, 344, 344, 353, 353, 368, 368, 379, 379, 404, 404, 462, 462, 483, 483, 558, 558, 572, 572, 666, 666, 704, 704], "q = (1/2, 0, 1/2)": [59, 59, 67, 67, 84, 84, 95, 95, 101, 101, 117, 117, 129, 129, 134, 134, 149, 149, 158, 158, 191, 191, 201, 201, 219, 219, 236, 236, 243, 243, 276, 276, 283, 283, 308, 308, 338, 338, 348, 348, 351, 351, 366, 366, 386, 386, 396, 396, 460, 460, 478, 478, 558, 558, 602, 602, 651, 651, 704, 704], "q = (1/2, 0, 0)": [65, 66, 67, 68, 75, 75, 89, 94, 98, 99, 105, 124, 129, 132, 140, 142, 148, 149, 157, 163, 177, 194, 197, 205, 210, 220, 232, 240, 251, 254, 265, 277, 281, 284, 306, 312, 331, 340, 346, 350, 354, 355, 363, 370, 381, 386, 401, 407, 462, 464, 482, 489, 549, 560, 573, 576, 661, 666, 705, 705], "q = (1/2, 1/2, 0)": [68, 68, 77, 77, 84, 84, 88, 88, 95, 95, 103, 103, 129, 129, 134, 134, 144, 144, 160, 160, 193, 193, 205, 205, 215, 215, 232, 232, 239, 239, 288, 288, 295, 295, 306, 306, 332, 332, 345, 345, 350, 350, 360, 360, 386, 386, 394, 394, 464, 464, 490, 490, 590, 590, 610, 610, 621, 621, 703, 703], "q = (1/2, 1/2, 1/2)": [69, 69, 75, 75, 82, 82, 95, 95, 104, 104, 111, 111, 121, 121, 133, 133, 144, 144, 158, 158, 197, 197, 198, 198, 214, 214, 234, 234, 235, 235, 280, 280, 300, 300, 313, 313, 328, 328, 344, 344, 353, 353, 355, 355, 382, 382, 388, 388, 456, 456, 541, 541, 576, 576, 591, 591, 627, 627, 703, 703]}, "dispersion_cm-1": {"(ζ, 0, 0)": {"ζ = 0": [0, 0, 0, 63, 82, 97, 97, 104, 104, 116, 116, 121, 132, 133, 142, 144, 153, 157, 175, 176, 191, 193, 195, 206, 221, 225, 227, 232, 235, 244, 262, 282, 283, 288, 309, 312, 331, 334, 340, 344, 360, 368, 369, 375, 377, 379, 386, 394, 419, 436, 455, 542, 566, 576, 584, 593, 629, 667, 702, 705], "ζ = 1/4*": [40, 48, 69, 70, 71, 85, 93, 94, 102, 111, 115, 119, 127, 135, 137, 140, 151, 152, 157, 169, 185, 196, 196, 206, 218, 222, 231, 233, 242, 247, 274, 276, 281, 286, 306, 310, 332, 339, 346, 347, 357, 360, 367, 368, 383, 387, 392, 398, 439, 457, 458, 507, 565, 567, 579, 597, 640, 668, 703, 704], "ζ = 1/2": [65, 66, 67, 68, 75, 75, 89, 94, 98, 99, 105, 124, 129, 132, 140, 142, 148, 149, 157, 163, 177, 194, 197, 205, 210, 220, 232, 240, 251, 254, 265, 277, 281, 284, 306, 312, 331, 340, 346, 350, 354, 355, 363, 370, 381, 386, 401, 407, 462, 464, 482, 489, 549, 560, 573, 576, 661, 666, 705, 705]}, "(0, ζ, 0)": {"ζ = 0": [0, 0, 0, 63, 82, 97, 97, 104, 104, 116, 116, 121, 129, 132, 144, 145, 152, 153, 175, 176, 191, 193, 202, 205, 217, 221, 227, 235, 239, 239, 262, 279, 284, 286, 311, 316, 331, 340, 342, 343, 360, 360, 368, 375, 377, 379, 383, 394, 419, 436, 455, 542, 564, 581, 591, 594, 629, 660, 702, 705], "ζ = 1/4*": [29, 37, 56, 61, 85, 93, 97, 100, 104, 108, 111, 119, 122, 125, 147, 148, 151, 153, 156, 172, 191, 200, 204, 205, 219, 219, 228, 235, 240, 240, 264, 275, 290, 291, 310, 312, 333, 339, 342, 342, 360, 360, 367, 368, 378, 386, 390, 396, 435, 444, 464, 505, 564, 584, 589, 619, 620, 660, 703, 704], "ζ = 1/2": [52, 52, 68, 68, 88, 88, 94, 94, 106, 106, 108, 108, 119, 119, 144, 144, 150, 150, 162, 162, 199, 199, 204, 204, 218, 218, 232, 232, 240, 240, 268, 268, 298, 298, 308, 308, 337, 337, 340, 340, 360, 360, 364, 364, 383, 383, 396, 396, 459, 459, 472, 472, 566, 566, 602, 602, 649, 649, 704, 704]}, "(0, 0, ζ)": {"ζ = 0": [0, 0, 0, 63, 85, 97, 97, 104, 104, 116, 116, 121, 131, 142, 144, 149, 153, 157, 164, 176, 191, 193, 195, 207, 217, 221, 227, 232, 235, 249, 262, 279, 283, 291, 309, 313, 331, 334, 340, 356, 360, 366, 368, 369, 376, 377, 379, 394, 419, 436, 455, 542, 566, 567, 587, 593, 629, 671, 702, 705], "ζ = 1/4*": [25, 28, 43, 60, 75, 85, 99, 104, 104, 114, 115, 127, 132, 136, 144, 150, 154, 159, 163, 176, 190, 193, 196, 205, 218, 220, 224, 231, 240, 250, 265, 277, 285, 291, 309, 311, 331, 332, 346, 355, 361, 365, 369, 369, 375, 378, 381, 392, 424, 448, 450, 519, 568, 569, 587, 591, 644, 670, 703, 704], "ζ = 1/2": [47, 47, 53, 53, 71, 71, 101, 101, 107, 107, 119, 119, 133, 133, 149, 149, 155, 155, 171, 171, 191, 191, 200, 200, 219, 219, 226, 226, 247, 247, 271, 271, 289, 289, 308, 308, 331, 331, 353, 353, 363, 363, 368, 368, 376, 376, 386, 386, 437, 437, 480, 480, 570, 570, 588, 588, 662, 662, 704, 704]}}, "density_of_states": {"bin_width_cm-1": 40, "percent_of_modes": [1, 7, 12, 12, 6, 11, 5, 7, 10, 10, 1, 4, 2, 0, 6, 2, 2, 3]}, "mean_frequency_cm-1": 290, "mean_frequency_by_element_cm-1": {"Na": 215, "Sr": 130, "Pu": 179, "O": 374}, "debye_temperature_of_the_mean_frequency_K": 555, "widest_gap_cm-1": 31, "branch_groups": [{"branches": 30, "range_cm-1": [0, 254], "kinetic_energy_percent": {"Sr": 39, "O": 26, "Na": 19, "Pu": 16}}, {"branches": 6, "range_cm-1": [262, 316], "kinetic_energy_percent": {"O": 89}}, {"branches": 12, "range_cm-1": [328, 407], "kinetic_energy_percent": {"O": 95}}, {"branches": 4, "range_cm-1": [419, 542], "kinetic_energy_percent": {"O": 98}}, {"branches": 6, "range_cm-1": [549, 671], "kinetic_energy_percent": {"O": 89, "Pu": 10}}, {"branches": 2, "range_cm-1": [702, 705], "kinetic_energy_percent": {"O": 100}}], "zero_point_energy_meV_per_atom": 53.8, "vibrational_free_energy_meV_per_atom": {"50 K": 54, "100 K": 51, "200 K": 39, "298 K": 18, "600 K": -86, "1000 K": -279}, "vibrational_entropy_J_per_K_mol_atoms": {"50 K": 2.2, "100 K": 7.1, "200 K": 16.7, "298 K": 24.4, "600 K": 40.0, "1000 K": 52.4}, "isochoric_heat_capacity_J_per_K_mol_atoms": {"50 K": 4.4, "100 K": 10.2, "200 K": 17.4, "298 K": 20.6, "600 K": 23.7, "1000 K": 24.5}, "isochoric_specific_heat_at_298_K_J_per_g_K": 0.383, "mean_on_site_force_constant_N_per_m": {"Na": 65, "Sr": 107, "Pu": 855, "O": 157}, "rms_displacement_along_one_axis_at_298_K_Å": {"Na": 0.1, "Sr": 0.094, "Pu": 0.067, "O": 0.105}, "rms_displacement_along_one_axis_at_0_K_Å": {"Na": 0.061, "Sr": 0.042, "Pu": 0.026, "O": 0.062}, "rms_displacement_by_axis_at_298_K_Å": {"Na": {"a": 0.103, "b": 0.1, "c": 0.097}, "Sr": {"a": 0.092, "b": 0.092, "c": 0.095}, "Pu": {"a": 0.068, "b": 0.067, "c": 0.067}, "O": {"a": 0.104, "b": 0.103, "c": 0.106}}}, "ground_state": {"method": "r²SCAN", "program": "dft", "energy_above_hull_meV_per_atom": 0, "magnetic_order": "ferromagnetic", "kind_of_order_is_decided_in_this_method": false}, "notes_on_the_results": {"notes": ["The optical frequencies at Γ are without the shift of the longitudinal modes, which takes none above the highest.", "The zone's boundary is listed only where a wave doubles the cell. The softest mode there has 48% of its kinetic energy on Pu, 32% on Sr and 18% on O, and moves the atoms mostly along a.", "The forces are those of its calculated ferromagnetic order at 0 K.", "The remaining notes are on the crystal's structure and ground state.", "The ground state's moments on plutonium are the spins alone, without the orbital moments that spin–orbit coupling brings. The real moments on plutonium, and their order, may be quite different, or they may vanish.", "The magnetic order is undecided, since the lowest states are too close to rank with confidence.", "The gap depends on the order: in r²SCAN and on the same k-points, another state, with opposed spins and no net moment, has a gap that is 0.08 eV wider."]}, "run_times": {"this_property": ["r²SCAN single point, 146 runs (spin-polarised): from 34 s (20 atoms, 96 k-points) to 6.5 min (40 atoms, 48 k-points) on 16 vCPUs, summing to 8.6 h.", "PBEsol+U single point, 4 runs (20 atoms, spin-polarised): from 32 s (24 k-points, light settings) to 46 s (36 k-points) on 4 vCPUs (Intel Xeon), summing to 2.6 min.", "PBEsol+U single point (20 atoms, 140 k-points, spin-polarised): 67 s on 16 vCPUs (Intel Xeon).", "PBEsol+U search for the lowest filling of the orbitals, 2 runs (20 atoms, 8 k-points, spin-polarised, light settings): 16 s to 2.8 min each on 4 vCPUs (Intel Xeon).", "PBEsol+U relaxation (20 atoms, 36 k-points, spin-polarised, 8 steps): 1.7 min on 16 vCPUs (Intel Xeon).", "PBEsol+U single point with band energies, 3 runs (20 atoms, 140 k-points, spin-polarised): from 21 s (bands at 22 k-points) to 64 s (bands at 97 k-points) on 16 vCPUs, summing to 2.1 min.", "PBEsol+U DFPT permittivity and Born charges with their ground state (20 atoms, 60 k-points, 96-point k-mesh for the field's response in a reduced basis, spin-polarised): 5.5 min on 16 vCPUs (Intel Xeon).", "phonopy, phonon spectrum and thermal properties from given force constants (20 atoms): 6 s on 4 vCPUs (AMD EPYC).", "phonopy, phonon density of states from given force constants (20 atoms): 2 s on 4 vCPUs (AMD EPYC).", "phonopy, phonon dispersion from given force constants (20 atoms): 2 s on 4 vCPUs (AMD EPYC).", "Together these used 141 vCPU-hours."]}}